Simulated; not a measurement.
{"formula": "Cu3SbSe3", "space_group": "Pnma", "property": "point defect", "of": {"defect": "Sb on Se's site", "site": ["Se", "4c", 0.0089, 0.25, 0.3555]}, "method": {"name": "HSE06 supercell at one k-point, with the atoms held where r²SCAN left them after a search in PBEsol, and corrected for its size", "program": "VASP 6.6.1, with our DFT code for the band gap and the permittivities, and pydefect 0.10.1 for the correction"}, "notes": ["Only the nearest neighbours are listed, so longer bonds may be left out.", "The remaining notes are on the crystal's structure and ground state.", "r²SCAN puts Cu's and Ag's filled d levels too high, so such a compound's gap is typically 0.6 to 1.1 eV too narrow, and can close."], "caution": "Some of these results are doubtful; see the notes after them.", "structure": {"cell": {"a": 8.017, "b": 10.604, "c": 6.829}, "sites": [["Cu", "4c", 0.209, 0.25, 0.0532], ["Cu", "8d", 0.1034, 0.0508, 0.2269], ["Sb", "4c", 0.2472, 0.25, 0.6165], ["Se", "4c", 0.0089, 0.25, 0.3555], ["Se", "8d", 0.1576, 0.0598, 0.8449]], "relaxed_in": "r²SCAN", "starting_structure": "a measured one from the Crystallography Open Database"}, "values": {"host_band_gap_eV": 1.32, "stable_charges": [0, -1], "transition_levels": [{"charges": "0/-1", "above_valence_band_eV": null, "below_conduction_band_eV": null}]}, "ground_state": {"method": "r²SCAN", "program": "our DFT code", "energy_above_hull_meV_per_atom": 31, "magnetic_order": "none"}, "notes_on_the_results": {"notes": ["Charges from +3 to −1 were calculated, in a supercell of 56 atoms whose images lie 10.5 Å apart. There, at one mean-value k-point, away from Γ, VASP relaxed 16 defect structures with PBEsol, and then, with r²SCAN, the best at each charge that the defect held. A relaxation stops, often at its first step in the second functional, once it is predicted to gain under 4 meV more in the first or 8 meV in the second, and that gain is counted. One that runs out of steps may have up to 50 meV left. The size correction (after Kumagai and Oba) uses a static permittivity of 12.2 to 18.9 by axis. Of two sites it is on the one that is lowest at a charge of −1, by 0.13 eV in PBEsol. Its other charges were started only there, and on another site its levels may differ.", "VASP then ran HSE06 on three of the defect's structures and on the perfect cell, with the atoms held. Those are the states that were stable in r²SCAN or might become so, and the hybrid hasn't tested any other charge. The valence-band top is the perfect cell's highest level, moved by r²SCAN's step from its k-point to the true top, and the gap of 1.3 eV is HSE06's by our DFT code. These values leave out spin–orbit coupling, which narrows the ground state's gap by 0.03 eV.", "A carrier that is widely spread in r²SCAN isn't shown to be localised in the hybrid. In so small a cell its exchange with itself and the size correction then make its level too deep, so that isn't settled. In our tests such acceptors came out 0.15 to 0.35 eV deeper than measured.", "As the Fermi level rises through the gap, the defect's charge goes from 0 to −1. (0/−1) isn't settled, and came out 0.53 eV above the valence-band top and 0.78 eV below the conduction-band bottom. No positive state was found to be stable in the gap (though the crossing (+1/0) lies only 0.05 eV inside the valence band).", "Counting from the valence-band top, the study from r²SCAN's energies, in the same gap, has (0/−1) at 0.10 eV.", "At a charge of −1, it has 4 Cu at 2.50 to 2.65 Å and 1 Sb at 2.77 Å, where Se had 4 Cu at 2.41 to 2.61 Å and 1 Sb at 2.61 Å. At a charge of 0, with one unpaired electron and 49% of the atoms' spin on one Sb and two Cu, it has 4 Cu at 2.53 to 2.60 Å and 1 Sb at 2.79 Å, where Se had 4 Cu at 2.41 to 2.61 Å and 1 Sb at 2.61 Å."], "on_the_method": {"known_error": "This sort of defect wasn't checked systematically, but donors' levels deeper than 0.1 eV were 0.3 eV from measured ones on average, and anion vacancies' 0.5 eV."}}, "run_times": {"this_property": ["Our DFT code, HSE06 single point with band energies (28 atoms, 36 k-points, bands at 4 k-points): 9.9 min on 32 vCPUs (AMD EPYC).", "Our DFT code, r²SCAN single point with band energies (28 atoms, 54 k-points, bands at 4 k-points): 16 s on 16 vCPUs (AMD EPYC).", "Our DFT code, r²SCAN DFPT Γ-point phonons, permittivity and Born charges with their ground state (28 atoms, 54 k-points, further k-points of its own for the field's response): 7.7 min on 16 vCPUs (AMD EPYC).", "pydefect, finite-size charge corrections, 19 runs: 2 to 4 s each on 4 vCPUs (Intel Xeon), summing to 46 s.", "Its runs, timed or not, include those on the perfect crystal, and the semilocal search for the defect's structures."]}}